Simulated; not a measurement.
{"formula": "Ag2InGaTe4", "space_group": "I-42m", "property": "dielectric response", "method": {"name": "r²SCAN perturbation theory for the field, and r²SCAN+rVV10 finite displacements for the vibrations, at 0 K", "program": "dft", "known_error": "In our tests against measurements, in r²SCAN, electronic permittivities were typically 5% off (81 crystals)."}, "notes": ["The remaining notes are on the crystal's structure and ground state.", "r²SCAN+rVV10 puts Cu's and Ag's filled d levels too high, so such a compound's gap is typically 0.6 to 1.1 eV too narrow, and can close.", "With spin–orbit coupling a gap in r²SCAN+rVV10 is usually too narrow, so it needn't be nearer the real one than the gap without."], "caution": "Some of these results are doubtful; see the notes after them.", "values": {"static_permittivity": null, "electronic_permittivity": null, "ionic_permittivity": null, "refractive_index": null, "principal_refractive_indices": null, "birefringence": null, "reflectance_below_the_gap": null, "electronic_polarisability_Å3_per_formula_unit": null, "static_permittivity_tensor": null, "electronic_permittivity_tensor": null, "born_charges_e": null, "infrared_active_frequencies_cm-1": null, "permittivity_that_each_adds": null, "other_optical_frequencies_cm-1": null, "highest_polar_longitudinal_frequency_cm-1": null}, "structure": {"cell": {"a": 6.249, "c": 12.999}, "sites": [["Ag", "4d", 0, 0.5, 0.25], ["In", "2a", 0, 0, 0], ["Ga", "2b", 0, 0, 0.5], ["Te", "8i", 0.2372, 0.2372, 0.3763]], "relaxed_in": "r²SCAN+rVV10", "starting_structure": "a calculated one from the Alexandria database"}, "ground_state": {"method": "r²SCAN+rVV10", "program": "dft", "energy_above_hull_meV_per_atom": 18, "magnetic_order": "none"}, "notes_on_the_results": {"notes": ["The numbers that follow are only as calculated, and are too unsure to count as results. In r²SCAN+rVV10 the least direct gap is only 0.20 eV, under our limit of 0.3 eV, below which the response to a field may not be converged.", "Electronic permittivity ε∞, with the ions held: 11.12 in the plane of a and b and 10.70 along c, with a mean of 10.98. Well below the gap and above the vibrations, the mean gives a refractive index of 3.314, and the birefringence is 0.064, with the lower index for a field along c. The least direct gap is only 0.20 eV in r²SCAN, whose gaps are usually too narrow, so the electronic permittivity and the figures that follow from it may be too large. In our tests r²SCAN's ε∞ was 7% above measurement in GaAs, but 29% in Cu₂O, whose band edge has d states.", "Born charges in e, as means over directions: Ag +1.15, In +2.84 (principal values +2.21, +3.16 and +3.16), Ga +2.59 (principal values +2.25, +2.76 and +2.76), Te −1.94 (principal values −2.95, −1.71 and −1.15).", "Static permittivity, with the ions free and the cell held: 14.0 in the plane of a and b and 12.2 along c, with a mean of 13.4. Of the 2.39 that the ions add to the mean permittivity, 0.77 comes from the vibration at 158 cm⁻¹ (kinetic energy 50% Te and 48% In), 0.58 from that at 187 cm⁻¹ (67% Ga and 32% Te) and 0.41 from that at 136 cm⁻¹ (56% Te and 42% Ag). The lowest vibration that adds 0.1 or more is at 113 cm⁻¹ (75% Ag and 18% Te), and adds 0.17. The polar vibrations' mean frequency, weighted by what each adds and taken over inverse squares, is 154 cm⁻¹. That leaves out those under 113 cm⁻¹, which together add only 0.03.", "Optical vibrations at Γ, without the longitudinal shift, in cm⁻¹: 29* (×2), 34, 56* (×2), 57*, 113*, 119* (×2), 123, 128, 136* (×2), 138, 158, 158* (×2), 167*, 187* (×2), 213*. Those marked * are infrared-active. The lowest optical vibration's kinetic energy is 42% Te, 32% Ag and 18% In, and the highest one's 69% Ga and 25% Te. With the field that a long polar wave brings, the highest frequency in any direction is 220 cm⁻¹.", "Spin–orbit coupling closes the gap in r²SCAN+rVV10, so these values, which leave it out, may be far off.", "The remaining notes are on the crystal's structure and ground state.", "Another structure of this formula, one from the Materials Project in space group I-4, lies 17 meV per atom below the crystal."]}, "run_times": {"this_property": ["r²SCAN+rVV10 finite-difference Γ-point phonons with their ground state (8 atoms, 147 k-points): 70 s on 16 vCPUs (AMD EPYC).", "r²SCAN DFPT permittivity and Born charges with their ground state (8 atoms, 147 k-points, 8×8×8 k-mesh for the density and further k-points of its own for the field's response): 3.1 min on 16 vCPUs (AMD EPYC).", "Together these used 68 vCPU-minutes."]}}